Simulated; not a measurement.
{"formula": "Ag2MgSiSe3S", "space_group": "Cm", "property": "point defect", "of": {"defect": "Sr on Ag's site"}, "method": {"name": "r²SCAN supercell at one k-point, searched from several starting structures in PBEsol, corrected for its size, and set against HSE06's band edges", "program": "VASP 6.6.1, with our DFT code for the band edges and the permittivity, and pydefect 0.10.1 for the correction", "known_error": "Twenty donors' levels were 0.15 eV from measured ones on average, but the seven deeper than 0.1 eV were 0.4 off and the worst 1.4; formation energies were 0.5 eV off for Schottky and Frenkel pairs, nearly all in halides, and a like calculation of neutral oxygen vacancies was 0.8 eV off."}, "notes": ["Charges from +1 to −1 were calculated, in a supercell of 48 atoms whose images lie 10.8 Å apart. There, at one mean-value k-point, away from Γ, VASP relaxed twelve defect structures with PBEsol, and then, with r²SCAN, the best at each charge that the defect held. A relaxation stops, often at its first step in the second functional, once it is predicted to gain under 4 meV more in the first or 8 meV in the second, and that gain is counted. One that runs out of steps may have up to 50 meV left. The size correction (after Kumagai and Oba) uses a static permittivity of 8.3 to 8.6 by axis.", "Only the nearest neighbours are listed, so longer bonds may be left out.", "The remaining notes are on the crystal's structure and ground state.", "r²SCAN puts Cu's and Ag's filled d levels too high, so such a compound's gap is typically 0.6 to 1.1 eV too narrow, and can close."], "caution": "Some of these results are doubtful; see the notes after them.", "values": {"host_band_gap_eV": 1.9, "stable_charges": [1, 0], "transition_levels": [{"charges": "+1/0", "above_valence_band_eV": 1.86, "below_conduction_band_eV": 0.04, "kind": "shallow donor"}], "formation_energy_with_fermi_level_at_valence_band_top_eV": {"+1": 0.57, "0": 2.43, "-1": 4.66}, "formation_energy_with_fermi_level_in_mid_gap_eV": 1.52, "growth_for_these_energies": {"favours_the_defect": "most", "chemical_potentials_from_elements_at_0_K_eV": {"Sr": -4.36, "Ag": 0.0}, "in_equilibrium_with": ["the phases into which the crystal would decompose, in its place", "elemental Ag", "solid Ag₈SiSe₆ from Alexandria", "solid Mg₂SiSe₄ from the Materials Project", "solid SiSe₂ (structure by analogy)", "solid SrMgSiSe₄ from our own calculations"]}}, "structure": {"cell": {"a": 7.998, "b": 8.095, "c": 7.183, "beta": 123.52}, "sites": [["Ag", "4b", 0, 0.2327, 0], ["Mg", "2a", 0.4898, 0, 0.482], ["Si", "2a", 1.0006, 0, 0.4858], ["Se", "2a", 0.6573, 0, 0.2548], ["Se", "4b", 0.1082, 0.2273, 0.7121], ["S", "2a", 0.1167, 0, 0.2787]], "relaxed_in": "r²SCAN", "starting_structure": "a calculated one from the Open Quantum Materials Database"}, "ground_state": {"method": "r²SCAN", "program": "our DFT code", "energy_above_hull_meV_per_atom": 54, "magnetic_order": "none"}, "notes_on_the_results": {"notes": ["Aligned by the mean electrostatic potential, HSE06's valence-band top lies 0.41 eV below r²SCAN's, and its conduction-band bottom 0.16 eV above r²SCAN's, whose gap is 1.34 eV with the supercell's settings. Unless it is said below, a deep level stays put while those edges move, so its depth changes by that edge's shift.", "The level (+1/0) is shallow: no deeper state of its electron was found by a search that began in PBEsol, and a hydrogen-like model with a calculated band mass of 0.2 free-electron masses binds it by roughly 0.038 eV. No negative state was found to be stable in the gap (though the crossing (+1/−1) lies only 0.15 eV inside the conduction band).", "At a charge of +1, it has 1 S at 2.79 Å and 3 Se at 2.87 to 2.92 Å, where Ag had 1 S at 2.52 Å and 3 Se at 2.65 Å.", "At a charge of −1 it or the atoms near it can rearrange, but the best such structure that was found misses being stable by 0.33 eV where it comes nearest: it has 1 S at 2.82 Å, 4 Se at 2.92 to 3.00 Å and 1 Ag at 3.29 Å, where Ag had 1 S at 2.52 Å and 3 Se at 2.65 Å, and lies 0.8 Å off the site, and one Se atom has moved 1.1 Å towards the defect's site.", "These energies put the crystal 54 meV per atom above its competing phases of other formulas, so it is taken as level with them, which narrows the chemical potentials' range or fixes them.", "No growth is in equilibrium with so unstable a crystal. Its own atoms' chemical potentials are on average 0.05 eV higher than those that are used, and one element's may be many times that, which would shift the formation energies, but not the levels."]}, "run_times": {"this_property": ["Our DFT code, r²SCAN single point (8 atoms, 60 k-points): 12 s on 4 vCPUs (AMD EPYC).", "Our DFT code, HSE06 single point with band energies (8 atoms, 75 k-points, bands at 1 k-point): 1.7 min on 16 vCPUs (AMD EPYC).", "Our DFT code, r²SCAN single point with band energies (8 atoms, 100 k-points, bands at 4 k-points): 18 s on 4 vCPUs (AMD EPYC).", "Our DFT code, r²SCAN DFPT Γ-point phonons, permittivity and Born charges with their ground state (8 atoms, 128 k-points, further k-points of its own for the field's response): 88 s on 16 vCPUs (AMD EPYC).", "pydefect, finite-size charge corrections, 11 runs: 2 to 4 s each on 4 vCPUs, summing to 27 s.", "Its runs, timed or not, include those on the perfect crystal, and any on an element, but not those behind its hull of competing phases."]}}